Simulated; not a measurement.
{"material": "amorphous Al₀.₆Hf₀.₄O₁.₀₃N₀.₄₄ on GaN", "family": "amorphous insulators on GaN and silicon carbide", "design": {"channel": "GaN", "host": "Al", "guest": "Hf", "share": 0.4, "nitrogen": 0.3}, "what": "one cell of amorphous Al₀.₆Hf₀.₄O₁.₀₃N₀.₄₄", "formula": "Al29Hf19N21O50", "method": "Quenched from the melt with the learned potential PET-MAD, which also gave the vibrations, and relaxed with its cell in r²SCAN (our DFT code). The gap with vibrations is from one snapshot, so its difference from the gap at rest is noisy. A gap is at Γ. It passes over one filled level for every 20 anions, and up to as many empty ones that are spread over fewer than ten atoms. The optical permittivity is from r²SCAN in VASP.", "check_against_measurements": {"summary": "Barriers for holes were compared with 18 photoemission values from three groups, mostly of simple oxides on GaN. A change of insulator within one group's values was 0.63 eV off, against 1.03 eV for predicting no change, but among the metal oxides alone it was hardly better than predicting no change. Barriers for electrons failed the same check (1.6 eV off, no better than no change), and oxynitrides, the interface's own dipole and the other properties are unchecked.", "properties": {"barrier for holes": {"bar": "missed, with an error in a change of 0.63 eV, where 0.5 was allowed and predicting no change gives 1.03", "least_change_taken_as_resolved": "0.65 eV"}}, "failed": {"barrier for electrons": "an error in a change of 1.63 eV, against a bar of 0.50 and 1.60 for predicting no change"}}, "known_limit": "Against 12 measured cases on GaN and SiC, ten of this method's conduction edges were within about 0.8 eV, as often high as low. MgO's was about 3 eV too low, and that of an oxide of Al and Ti 1.5 eV too high. So a change in the barrier for electrons between insulators was no better than predicting none.", "caveats": ["By our own rule, a cell is partly crystallised if its cations' strongest Bragg peak is over half a perfect crystal's. Glassy ones have 0.15 to 0.4 of it, and some lie between.", "The hybrid's gaps of these glasses can miss those of real films by about 2 eV either way. Silica's is 9.9 eV against a measured 8.9 (Afanas'ev and Stesmans, 2000), and MgO's barriers on GaN are 2.3 eV for holes and 0.1 for electrons, against a measured 1.2 and 2.8 (Supardan and colleagues, 2019)."], "quench_ps": 14.1, "partly_crystallised": false, "density_g_cm3": 6.062, "optical_permittivity_zz": 3.987, "gap_ev": {"r2scan": 3.641, "hse06": 4.44, "dielectric_dependent_pbe0": 5.181, "dielectric_dependent_pbe0_with_vibrations": 4.87}, "cations": {"Al": {"anions_around": 4.207, "median_bond_angstrom": 1.822}, "Hf": {"anions_around": 5.842, "median_bond_angstrom": 2.13}}, "largest_force_left_ev_angstrom": 0.03, "structure_from_learned_potential": {"lattice_angstrom": [[11.295, 0.0, 0.0], [0.0, 11.295, 0.0], [0.0, 0.0, 11.295]], "sites_fractional": [["O", 0.5051, 0.8856, 0.9325], ["O", 0.2183, 0.0904, 0.6996], ["O", 0.1678, 0.2599, 0.571], ["N", 0.3093, 0.0516, 0.4916], ["Al", 0.7051, 0.4555, 0.7519], ["Al", 0.4925, 0.6726, 0.5881], ["Al", 0.1079, 0.3772, 0.4927], ["Al", 0.7185, 0.0427, 0.472], ["N", 0.5229, 0.1116, 0.2778], ["Hf", 0.9157, 0.75, 0.0674], ["O", 0.0502, 0.0267, 0.5068], ["Al", 0.4538, 0.0571, 0.4213], ["Hf", 0.1626, 0.0286, 0.3646], ["N", 0.0932, 0.3976, 0.177], ["Al", 0.3636, 0.4513, 0.5018], ["Hf", 0.7924, 0.5527, 0.2173], ["Al", 0.3101, 0.1912, 0.597], ["O", 0.6353, 0.3359, 0.4123], ["O", 0.2295, 0.4325, 0.4105], ["Al", 0.9096, 0.4455, 0.9478], ["O", 0.0749, 0.6401, 0.4313], ["Al", 0.8646, 0.0485, 0.2885], ["O", 0.7461, 0.7945, 0.0077], ["Al", 0.9531, 0.9148, 0.5747], ["O", 0.2091, 0.8472, 0.3589], ["O", 0.4961, 0.515, 0.5706], ["Al", 0.5843, 0.9562, 0.2665], ["Hf", 0.2579, 0.377, 0.2438], ["O", 0.6411, 0.4996, 0.1183], ["O", 0.4024, 0.7352, 0.2162], ["O", 0.4061, 0.4849, 0.8549], ["O", 0.2292, 0.6692, 0.8612], ["O", 0.5756, 0.0965, 0.5129], ["Al", 0.6509, 0.9183, 0.9914], ["O", 0.003, 0.3207, 0.3899], ["O", 0.4964, 0.7031, 0.744], ["N", 0.2523, 0.5228, 0.6253], ["O", 0.1504, 0.9059, 0.8969], ["O", 0.0069, 0.9264, 0.0521], ["Al", 0.9906, 0.0816, 0.0454], ["Hf", 0.0357, 0.7748, 0.3106], ["Hf", 0.7722, 0.7338, 0.8232], ["Hf", 0.2124, 0.6798, 0.5438], ["Hf", 0.2358, 0.5058, 0.8016], ["N", 0.6347, 0.6384, 0.2944], ["O", 0.3171, 0.8754, 0.0296], ["O", 0.8583, 0.4573, 0.7974], ["O", 0.4006, 0.116, 0.9522], ["Al", 0.2168, 0.1498, 0.137], ["N", 0.6799, 0.8889, 0.7932], ["Hf", 0.7873, 0.035, 0.7571], ["Al", 0.3644, 0.9709, 0.9093], ["Hf", 0.6272, 0.5189, 0.4461], ["N", 0.8072, 0.3249, 0.9862], ["N", 0.0829, 0.4535, 0.9227], ["O", 0.1776, 0.1914, 0.2853], ["O", 0.4863, 0.6602, 0.0161], ["O", 0.0174, 0.2634, 0.7872], ["Al", 0.9692, 0.303, 0.2326], ["Al", 0.6483, 0.2167, 0.3114], ["O", 0.8435, 0.6783, 0.6758], ["Hf", 0.0527, 0.1361, 0.6574], ["O", 0.4751, 0.9079, 0.3683], ["Al", 0.1627, 0.875, 0.0677], ["O", 0.4355, 0.1936, 0.7055], ["O", 0.9155, 0.7911, 0.4771], ["N", 0.3631, 0.9081, 0.758], ["O", 0.2563, 0.3166, 0.8399], ["O", 0.6572, 0.0761, 0.0189], ["Hf", 0.4895, 0.5764, 0.1957], ["O", 0.5638, 0.8929, 0.1305], ["N", 0.8126, 0.5512, 0.415], ["N", 0.7294, 0.9397, 0.3358], ["Al", 0.2694, 0.9568, 0.6291], ["Al", 0.6704, 0.3654, 0.0524], ["O", 0.835, 0.3835, 0.2574], ["O", 0.4066, 0.2995, 0.521], ["Al", 0.1167, 0.2939, 0.904], ["O", 0.5784, 0.3627, 0.7674], ["O", 0.695, 0.1672, 0.7013], ["N", 0.9683, 0.9835, 0.7225], ["O", 0.8008, 0.9704, 0.5777], ["O", 0.1193, 0.175, 0.0126], ["Al", 0.9223, 0.3576, 0.6961], ["Al", 0.992, 0.9301, 0.8746], ["O", 0.9348, 0.7811, 0.8807], ["Hf", 0.5051, 0.1637, 0.0983], ["Al", 0.7935, 0.1686, 0.0282], ["Al", 0.5067, 0.6024, 0.8721], ["Al", 0.3644, 0.7991, 0.355], ["N", 0.3751, 0.7162, 0.4896], ["N", 0.7331, 0.4084, 0.5985], ["N", 0.7872, 0.1626, 0.3859], ["Hf", 0.1184, 0.5454, 0.0797], ["Al", 0.2215, 0.8081, 0.7938], ["O", 0.1967, 0.0006, 0.17], ["N", 0.8672, 0.7287, 0.2448], ["Al", 0.446, 0.8013, 0.0735], ["N", 0.8798, 0.0651, 0.923], ["N", 0.9094, 0.1521, 0.1647], ["O", 0.9104, 0.238, 0.5943], ["O", 0.4468, 0.4791, 0.3406], ["N", 0.9075, 0.5698, 0.0577], ["Al", 0.5171, 0.8559, 0.7782], ["Hf", 0.9224, 0.6087, 0.5386], ["O", 0.6622, 0.5811, 0.8417], ["O", 0.5311, 0.3127, 0.9978], ["O", 0.2983, 0.5141, 0.1388], ["Hf", 0.4317, 0.2924, 0.8508], ["O", 0.0013, 0.4516, 0.5896], ["O", 0.6565, 0.2533, 0.1617], ["Hf", 0.8322, 0.3339, 0.4532], ["Hf", 0.7445, 0.7612, 0.3851], ["Hf", 0.5834, 0.2681, 0.6086], ["O", 0.6344, 0.6981, 0.5246], ["O", 0.9945, 0.9543, 0.3056], ["O", 0.3412, 0.2449, 0.1399], ["N", 0.1656, 0.8233, 0.6404], ["N", 0.099, 0.7319, 0.137]]}, "structure_after_r2scan": {"lattice_angstrom": [[11.103, -0.258, -0.119], [-0.258, 11.226, -0.067], [-0.119, -0.067, 11.584]], "sites_fractional": [["O", 0.4988, 0.8845, 0.9316], ["O", 0.2188, 0.0872, 0.691], ["O", 0.1721, 0.2614, 0.5698], ["N", 0.312, 0.0482, 0.493], ["Al", 0.7113, 0.4577, 0.757], ["Al", 0.493, 0.6738, 0.5824], ["Al", 0.1056, 0.3753, 0.4933], ["Al", 0.7209, 0.0463, 0.4676], ["N", 0.517, 0.1063, 0.2759], ["Hf", 0.9222, 0.7514, 0.07], ["O", 0.0484, 0.0246, 0.5078], ["Al", 0.4555, 0.0516, 0.4194], ["Hf", 0.1646, 0.0358, 0.3702], ["N", 0.1007, 0.4, 0.1905], ["Al", 0.3482, 0.4405, 0.5422], ["Hf", 0.792, 0.5525, 0.2135], ["Al", 0.3124, 0.1849, 0.5978], ["O", 0.6341, 0.336, 0.4198], ["O", 0.2373, 0.4394, 0.4233], ["Al", 0.9128, 0.4459, 0.9506], ["O", 0.0644, 0.638, 0.4332], ["Al", 0.8631, 0.0522, 0.2865], ["O", 0.7532, 0.8027, 0.0074], ["Al", 0.9454, 0.9154, 0.5748], ["O", 0.2107, 0.8524, 0.355], ["O", 0.4925, 0.5157, 0.5603], ["Al", 0.5805, 0.9549, 0.2635], ["Hf", 0.2759, 0.3843, 0.2569], ["O", 0.6445, 0.5052, 0.1028], ["O", 0.3993, 0.7374, 0.208], ["O", 0.4074, 0.483, 0.8584], ["O", 0.227, 0.6724, 0.8584], ["O", 0.5794, 0.0989, 0.5101], ["Al", 0.6501, 0.9193, 0.9904], ["O", 0.0022, 0.3182, 0.3886], ["O", 0.4991, 0.7011, 0.7378], ["N", 0.2464, 0.5183, 0.6422], ["O", 0.1679, 0.9264, 0.8676], ["O", 0.0336, 0.9263, 0.0445], ["Al", 0.9954, 0.0763, 0.0501], ["Hf", 0.0327, 0.776, 0.3201], ["Hf", 0.7786, 0.7388, 0.8252], ["Hf", 0.208, 0.6659, 0.5445], ["Hf", 0.2338, 0.5042, 0.816], ["N", 0.6298, 0.6398, 0.2827], ["O", 0.3081, 0.8788, 0.0312], ["O", 0.8672, 0.4595, 0.8031], ["O", 0.3912, 0.114, 0.9493], ["Al", 0.2179, 0.1611, 0.148], ["N", 0.6806, 0.8891, 0.8001], ["Hf", 0.7898, 0.034, 0.7583], ["Al", 0.3337, 0.9709, 0.8997], ["Hf", 0.6032, 0.5198, 0.4203], ["N", 0.8084, 0.323, 0.9903], ["N", 0.0873, 0.447, 0.9375], ["O", 0.1899, 0.2016, 0.2962], ["O", 0.4838, 0.665, 0.0065], ["O", 0.0123, 0.2633, 0.7845], ["Al", 0.9684, 0.3056, 0.2346], ["Al", 0.6414, 0.2205, 0.3127], ["O", 0.837, 0.6802, 0.6771], ["Hf", 0.0523, 0.1392, 0.6562], ["O", 0.478, 0.9017, 0.3695], ["Al", 0.1734, 0.8762, 0.1065], ["O", 0.4372, 0.1867, 0.7066], ["O", 0.9076, 0.7905, 0.477], ["N", 0.363, 0.9051, 0.7508], ["O", 0.252, 0.3105, 0.8406], ["O", 0.6603, 0.0787, 0.0223], ["Hf", 0.4893, 0.5801, 0.1719], ["O", 0.5646, 0.8949, 0.1274], ["N", 0.7974, 0.5453, 0.4154], ["N", 0.7294, 0.9423, 0.3324], ["Al", 0.2677, 0.952, 0.6254], ["Al", 0.6707, 0.3627, 0.0533], ["O", 0.8373, 0.3877, 0.2554], ["O", 0.4087, 0.2988, 0.5319], ["Al", 0.1124, 0.2883, 0.907], ["O", 0.5759, 0.3681, 0.7645], ["O", 0.6931, 0.1638, 0.7127], ["N", 0.9675, 0.9801, 0.7214], ["O", 0.7947, 0.9738, 0.5764], ["O", 0.1231, 0.1767, 0.0208], ["Al", 0.9086, 0.3549, 0.6913], ["Al", 0.0064, 0.9339, 0.8711], ["O", 0.946, 0.7817, 0.885], ["Hf", 0.5008, 0.1603, 0.0966], ["Al", 0.8022, 0.1649, 0.0193], ["Al", 0.5106, 0.605, 0.8666], ["Al", 0.3617, 0.7914, 0.3499], ["N", 0.3691, 0.7073, 0.483], ["N", 0.7513, 0.3923, 0.6159], ["N", 0.7858, 0.1677, 0.3785], ["Hf", 0.1204, 0.5421, 0.0929], ["Al", 0.2172, 0.804, 0.7819], ["O", 0.2096, 0.0112, 0.1869], ["N", 0.8653, 0.7291, 0.2433], ["Al", 0.4406, 0.806, 0.0651], ["N", 0.8895, 0.0607, 0.9244], ["N", 0.9114, 0.1499, 0.1627], ["O", 0.9153, 0.2341, 0.5864], ["O", 0.4555, 0.4636, 0.3041], ["N", 0.9115, 0.5712, 0.0599], ["Al", 0.5133, 0.857, 0.7821], ["Hf", 0.9086, 0.6087, 0.5398], ["O", 0.6674, 0.584, 0.8431], ["O", 0.5354, 0.3026, 0.9894], ["O", 0.3017, 0.5172, 0.1375], ["Hf", 0.4296, 0.2857, 0.8485], ["O", 0.9937, 0.4519, 0.5798], ["O", 0.6373, 0.2692, 0.1711], ["Hf", 0.8329, 0.3399, 0.4534], ["Hf", 0.7396, 0.7647, 0.3774], ["Hf", 0.5897, 0.2653, 0.6149], ["O", 0.6295, 0.6989, 0.5089], ["O", 0.9942, 0.9578, 0.3037], ["O", 0.3484, 0.2538, 0.1449], ["N", 0.161, 0.8129, 0.6313], ["N", 0.1004, 0.7332, 0.1546]]}, "run_times": ["r²SCAN and HSE06 on the channel's crystal in our DFT code (4 atoms): 11 s on 16 vCPUs (Intel Xeon).", "melt, quench and vibrations of the glass with PET-MAD, 6 runs (119 atoms): 1,977 to 2,906 s each on 4 vCPUs (AMD EPYC).", "r²SCAN relaxation of the glass in our DFT code, 6 runs (119 atoms): 274 to 944 s each on 16 vCPUs (Intel Xeon).", "levels of the glass in our DFT code, once with HSE06 and twice with dielectric-dependent PBE0, 6 runs (119 atoms): 588 to 888 s each on 16 vCPUs (Intel Xeon).", "melt and quench of the insulator on the channel with PET-MAD, 10 runs (300 atoms): 1,550 to 3,020 s each on 16 vCPUs (AMD EPYC).", "r²SCAN relaxation of the stack in our DFT code, 10 runs (390 atoms): 512 to 1,685 s each on 16 vCPUs (Intel Xeon)."]}